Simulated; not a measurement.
{"subject": "Segregation of N to the coincidence interface of W(001) with TiN(001)", "series": ["Guests at the coincidence interface of W(001) with TiN(001), in which the guest changes", "N at the interfaces of W (bcc), in which the other material or the faces that meet changes"], "method": "Plane-wave PAW r²SCAN, at a cutoff of 510 eV, with no spin–orbit coupling, zero-point energy or entropy. The periodic cell has 143 sites and one guest for every 0.80 nm² of the interface, 9.0 Å from its images. Its size is fixed, and its second interface, whose atoms are held, is 14.6 Å away across the W. The learned potential PET-MAD proposed forms at the interface from 78 starts. r²SCAN relaxed 7 of those forms, mostly the likeliest to be lowest. The perfect crystal, in a cell of 128 sites, was searched likewise. The starts had the guest both on sites and in holes, and an atom that it replaces goes to the perfect crystal. The interface has more symmetry than the whole cell, so some of the forms that were relaxed may be near copies. Only the lowest of any that match is listed. A guest beside a vacancy wasn't tried, and a large one may lie lower there. Nor was it tried on the sites of the TiN or inside that, where it may lie lower. Relaxations ran to 0.015 eV/Å, looser than the program's default, on 5 k-points with a Gaussian smearing of 0.25 eV. Each energy is a single point on 30 k-points, at a smearing of 0.15 eV, with a search for lower electronic states, extrapolated to no smearing. In those the program solves a few k-points and interpolates to the rest, which isn't its default, and the search's trials take a coarser mesh. The other cells' meshes are about as dense. The other methods are such single points on r²SCAN's lowest structures, scaled to their own volume of W: PBEsol (480 eV, lengths × 0.9952) and RPBE (480 eV, lengths × 1.0091). Neighbours are an element's atoms up to 1.25 times as far as its nearest. A segregation energy is a form's energy less that of the guest's lowest form in the perfect crystal, so a negative one means that the interface binds it. Whether the guest would dissolve or precipitate isn't tested.", "known_errors": "In our tests on 6 cases at interfaces, twice the area moved the lowest segregation energy by 0.04 eV on average (8% of the mean size, and at most 0.11 eV), and the change in the work of separation by 0.07 eV on average (8% of the mean size, and at most 0.18 eV). Harder searches on other potentials found a form over 0.05 eV lower, in the bulk or at the interface, in none of 20 random cases, and on the faces in 4 of 20. None of those tests had a compound wire or SiO2. ", "lab_check": "Too few measurements could be compared to pass or fail our segregation energies at interfaces. Against the only one, a loosely measured enthalpy at Al's interface with Al₂O₃, r²SCAN bound the guest too weakly, by 57% of the measured size.", "clean_interface": {"method": "r²SCAN", "surface_cells_of_wire_and_partner": [8, 9], "angle_between_their_shortest_lattice_vectors_deg": 45.0, "wire_strain_percent": 0, "partner_principal_strains_percent": [-0.2, -0.2], "wire_thickness_A": 14.6, "partner_thickness_A": 8.7, "wire_atoms_in_a_full_layer": 8, "wire_atoms_added_at_the_interface": -1, "wires_outer_layers": [{"atoms": 7, "spacing_from_the_partners_first_layer_A": 2.14}], "pairs_across_the_interface": {"W-N": {"shortest_A": 2.17, "within_2.8_A": {"pairs_per_nm2": 8.7, "mean_A": 2.23}}, "W-Ti": {"shortest_A": 2.57, "within_3.86_A": {"pairs_per_nm2": 39.8, "mean_A": 3.21}}}, "work_of_separation_J_m2": 2.54, "parted_face": "The faces keep the interface's own arrangement or number of atoms, so they aren't both perfect.", "work_of_adhesion_against_a_perfect_face_J_m2": 2.47, "work_of_parting_one_layer_within_the_wire_J_m2": 5.62, "found_by": "learned potentials' searches over translations and the number of the wire's atoms, with the lowest forms relaxed in r²SCAN. The orientation and termination were chosen, and the interface was kept sharp."}, "in_the_perfect_crystal": [{"form": "interstitial", "r²SCAN": {"nearest_site_of_the_clean_cell_A": 1.58, "guest_to_neighbours_A": {"W": [1.91, 1.91, 2.21, 2.21, 2.21, 2.21]}, "guest_Voronoi_volume_A3": 9.4, "largest_move_of_the_host_A": 0.33, "guest_Bader_charge_e": -1.66}}, {"form": "in place of W", "r²SCAN": {"site_without_the_guest": {"neighbours": "14 W at a mean 2.92 Å", "Voronoi_volume_A3": 15.9}, "guest_off_that_site_A": 1.36, "guest_to_neighbours_A": {"W": [2.04, 2.14, 2.14, 2.14, 2.14]}, "guest_Voronoi_volume_A3": 13.1, "largest_move_of_the_host_A": 0.23, "guest_Bader_charge_e": -1.5, "above_the_lowest_eV": 0.93}}], "at_the_interface": [{"form": "interstitial, 1.1 Å from the plane", "r²SCAN": {"nearest_site_of_the_clean_cell_A": 1.62, "guest_to_neighbours_A": {"W": [1.94, 1.99, 2.14, 2.14], "Ti": [2.21]}, "guest_Voronoi_volume_A3": 11.0, "largest_move_of_the_host_A": 0.35, "guest_Bader_charge_e": -1.57, "segregation_energy_eV": -3.39}}, {"form": "interstitial, 1.1 Å from the plane", "r²SCAN": {"nearest_site_of_the_clean_cell_A": 1.63, "guest_to_neighbours_A": {"W": [1.95, 2.01, 2.13, 2.13], "Ti": [2.24]}, "guest_Voronoi_volume_A3": 11.1, "largest_move_of_the_host_A": 0.34, "guest_Bader_charge_e": -1.56, "segregation_energy_eV": -3.34}}, {"form": "interstitial, 1.1 Å from the plane", "r²SCAN": {"nearest_site_of_the_clean_cell_A": 1.67, "guest_to_neighbours_A": {"W": [1.95, 2.03, 2.12, 2.12], "Ti": [2.26]}, "guest_Voronoi_volume_A3": 11.1, "largest_move_of_the_host_A": 0.29, "guest_Bader_charge_e": -1.55, "segregation_energy_eV": -3.25}}, {"form": "interstitial, 0.8 Å from the plane", "r²SCAN": {"nearest_site_of_the_clean_cell_A": 1.82, "guest_to_neighbours_A": {"Ti": [1.99], "W": [2.01, 2.05, 2.06, 2.08], "N": [2.62, 2.68, 3.04, 3.18]}, "guest_Voronoi_volume_A3": 10.6, "largest_move_of_the_host_A": 0.22, "guest_Bader_charge_e": -1.59, "segregation_energy_eV": -2.75}}], "lowest_form": {"segregation_energy_eV": {"r²SCAN": -3.39, "PBEsol": -3.27, "RPBE": -3.15}, "agreement": "The methods agree on the sign. In r²SCAN, PBEsol and RPBE the interface binds the guest. They span 0.24 eV, or 7% of the largest."}, "cohesion": {"method": "The cell is parted between its two materials by 13 Å of vacuum, with a dipole correction, and relaxed. The change in the work of separation is the guest's energy on the faces less that in its lowest form at the interface (Rice and Wang's measure), so a positive one strengthens it and a negative one embrittles it. This is ideal brittle parting, with no plasticity, and it matters only as far as the guest gathers there. r²SCAN relaxed 5 of the potential's forms on the faces. The two materials stay joined at the cell's second interface.", "lab_check": "This sort missed its lab check, of the sign of a guest's effect on adhesion. With the guest in the lowest form that counted on either face, r²SCAN (in some cases r²SCAN+rVV10) had the right sign in 12 of 13 cases where it lowers a measured adhesion, and in 6 of 11 where it raises one (3 of 11 before we found values on oxides' faces unsound, and stopped counting them). With the guest kept on the wire's face those were 9 of 13 and 9 of 11. Most of the measurements are loose, and a bare face can be far more reactive than a real one.", "with_the_guest_on_the_face_of_the_wire": {"form": "added, 0.6 Å beyond the outermost plane of the face of W", "r²SCAN": {"guest_to_neighbours_A": {"W": [2.06, 2.12, 2.12, 2.16]}, "largest_move_of_the_host_A": 0.25, "guest_Bader_charge_e": -1.47, "change_in_work_function_eV": -0.06, "segregation_energy_eV": -4.17}, "change_in_work_of_separation_eV_per_guest": {"r²SCAN": -0.77, "PBEsol": -0.63, "RPBE": -0.77}, "at_this_coverage": {"r²SCAN": {"J_m2": -0.15, "percent_of_the_clean_work": -6.0}}, "agreement": "The methods agree on the sign. In r²SCAN, PBEsol and RPBE it lowers the work of separation of the interface. They span 0.14 eV, or 18% of the largest."}, "with_the_guest_on_the_face_of_the_other_material": {"form": "added, 1.1 Å beyond the outermost plane of the face of TiN", "r²SCAN": {"guest_to_neighbours_A": {"N": [1.4]}, "largest_move_of_the_host_A": 0.13, "guest_Bader_charge_e": -0.8, "change_in_work_function_eV": 0.52, "segregation_energy_eV": -0.34}, "change_in_work_of_separation_eV_per_guest": {"r²SCAN": 3.05, "PBEsol": 3.07, "RPBE": 2.74}, "at_this_coverage": {"r²SCAN": {"J_m2": 0.61, "percent_of_the_clean_work": 23.9}}, "agreement": "The methods agree on the sign. In r²SCAN, PBEsol and RPBE it raises the work of this parting, which isn't the easiest. They span 0.33 eV, or 11% of the largest."}}, "structure": {"about": "The lowest form at the interface, relaxed in r²SCAN, in Å, from the guest outwards. The interface is normal to z.", "cell": [[6.338, 6.338, 0.0], [-6.338, 6.338, 0.0], [-0.325, -0.159, 23.253]], "atoms": "N 0.00 0.00 0.00; W -1.94 0.00 0.10; W 1.99 0.00 0.09; W 0.08 -1.59 -1.43; W 0.08 1.59 -1.43; Ti -0.17 0.00 2.20; N 1.90 0.00 2.22; N -0.22 2.06 2.26; N -0.22 -2.06 2.26; N -2.37 0.00 2.12; W -1.52 0.00 -3.10; W 1.67 0.00 -3.09; Ti 1.92 2.05 2.27; Ti 1.93 -2.06 2.27; W -1.55 3.29 0.01; W -1.55 -3.29 0.01; W 1.63 -3.38 0.00; W 1.63 3.38 0.00; W -3.12 -1.59 -1.54; W -3.12 1.60 -1.54; Ti -2.43 -2.08 2.18; Ti -2.43 2.08 2.18; W 3.26 -1.59 -1.53; W 3.26 1.59 -1.53; N -0.24 0.00 4.32; Ti 3.94 0.00 2.29; W -1.51 -3.17 -3.11; W -1.51 3.17 -3.11; Ti 1.87 0.00 4.33; W 1.65 -3.16 -3.14; W 1.65 3.16 -3.14; Ti -0.27 2.14 4.24; Ti -0.26 -2.14 4.25; Ti -0.23 -4.26 2.13; Ti -0.23 4.27 2.13; Ti -2.35 0.00 4.24; W 0.07 -1.58 -4.65; W 0.07 1.58 -4.65; Ti -4.52 0.00 2.04; N 1.83 4.17 2.02; N 1.83 -4.17 2.02; W 0.10 -4.76 -1.57; W 0.10 4.76 -1.57; N 4.03 -2.18 2.15; N 4.03 2.18 2.16; W 5.12 0.00 -0.01; N 1.88 -2.11 4.32; N 1.88 2.12 4.31; N -2.36 2.10 4.28; N -2.36 -2.10 4.29; W -4.68 0.00 -3.13; W 4.84 0.00 -3.14; W -3.09 -1.59 -4.70; W -3.09 1.59 -4.70; N 3.99 0.00 4.31; W 3.24 1.59 -4.69; W 3.24 -1.58 -4.69; N -0.23 4.23 4.24; N -0.23 -4.23 4.24; N -4.47 0.00 4.16; Ti 1.86 4.22 4.20; Ti 1.86 -4.22 4.22; Ti 4.03 -2.15 4.26; Ti 4.03 2.16 4.27; N 6.03 0.00 1.97; W -1.51 0.00 -6.26; W 1.66 0.00 -6.25; Ti -0.24 -0.01 6.48; N 1.87 0.00 6.41; W 0.08 -4.74 -4.72; W 0.08 4.75 -4.71; N -0.23 2.09 6.42; N -0.24 -2.09 6.44; N -2.35 0.00 6.37; Ti 1.85 2.15 6.42; Ti 1.84 -2.13 6.43; Ti -2.32 2.13 6.42; Ti -2.32 -2.11 6.44; W -1.51 -3.17 -6.27; W -1.51 3.17 -6.27; W 1.66 -3.17 -6.28; W 1.66 3.17 -6.28; Ti 6.09 0.00 4.18; Ti 4.01 -0.01 6.37; Ti -0.23 -4.18 6.40; Ti -0.22 4.19 6.42; Ti -4.48 -0.01 6.33; N 3.99 2.12 6.38; N 3.98 -2.11 6.39; W -4.68 0.00 -6.28; N 1.88 -4.23 6.35; N 1.89 4.23 6.37; W 4.83 0.00 -6.28; W 0.08 -1.58 -7.82; W 0.08 1.59 -7.83; W -3.10 -1.58 -7.86; W -3.10 1.59 -7.86; W 3.25 1.58 -7.85; W 3.25 -1.58 -7.85; Ti 1.95 0.07 8.45; Ti -2.43 0.07 8.42; N 6.11 0.00 6.33; N -0.24 -0.03 8.81; Ti -0.23 2.04 8.58; Ti -0.23 -2.08 8.59; N 1.85 2.18 8.55; N 1.84 -2.18 8.57; N -2.32 2.18 8.56; N -2.31 -2.17 8.59; W 0.07 -4.76 -7.87; W 0.07 4.76 -7.88; N -0.23 4.27 8.32; N -0.24 -4.27 8.36; N 4.02 0.00 8.55; W -1.52 0.01 -9.40; W 1.67 0.01 -9.40; Ti 3.95 2.06 8.46; Ti 3.92 -2.07 8.49; N -4.49 0.00 8.52; Ti 1.92 -4.28 8.46; Ti -4.39 -2.07 8.50; W -1.52 -3.18 -9.41; W -1.51 3.18 -9.42; W 1.67 -3.18 -9.42; W 1.66 3.18 -9.43; Ti 6.11 0.01 8.42; W -4.69 0.00 -9.44; W 4.84 0.00 -9.44; W 1.10 -0.21 10.82; W -1.61 -0.23 10.81; W 0.08 -1.61 -10.90; W 0.07 1.62 -10.96; W 1.36 2.88 10.68; W -1.86 2.88 10.69; W 1.31 -3.13 10.71; W -1.80 -3.14 10.73; W -3.11 -1.58 -11.04; W 4.46 -0.15 10.68; W -3.10 1.58 -11.06; W 3.26 -1.58 -11.04; W 3.26 1.58 -11.05; W -4.95 -0.15 10.68; W 0.08 -4.75 -11.08; W 0.08 4.75 -11.08"}, "run_times": ["relaxations with the learned potential PET-MAD, which propose the guest's sites, 4 runs (128 to 143 atoms): 81 to 231 s each on 16 vCPUs (AMD EPYC).", "r²SCAN relaxation, 13 runs (128 to 144 atoms): 126 to 2,007 s each on 8 vCPUs (AMD EPYC, AMD EPYC 9755, Intel Xeon).", "r²SCAN single point, with a search for lower electronic states, in the DFT code, 4 runs (128 to 143 atoms): 486 to 1,321 s each on 16 vCPUs (AMD EPYC, Intel Xeon).", "PBEsol stresses of the perfect crystal, for its lattice, in the DFT code (1 atoms): 4 s on 16 vCPUs (AMD EPYC).", "PBEsol single point, with a search for lower electronic states, in the DFT code, 7 runs (129 to 144 atoms): 17 to 63 s each on one H100.", "PBEsol single point, with a search for lower electronic states, in the DFT code (128 atoms): 142 s on 16 vCPUs (Intel Xeon).", "RPBE stresses of the perfect crystal, for its lattice, in the DFT code (1 atoms): 5 s on 16 vCPUs (AMD EPYC).", "RPBE single point, with a search for lower electronic states, in the DFT code, 8 runs (128 to 144 atoms): 15 to 46 s each on one H100.", "r²SCAN single point, with a search for lower electronic states, in the DFT code, 11 runs (143 to 144 atoms): 47 to 78 s each on one H100.", "r²SCAN relaxation, 8 runs (142 to 144 atoms): 21 to 28 s each on one H100."]}